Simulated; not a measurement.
{"formula": "Bi6WO12", "space_group": "R-3", "property": "Seebeck coefficient against doping and temperature", "of": {"carriers": "electrons"}, "method": {"name": "Boltzmann equation at a constant relaxation time, on r²SCAN's bands with spin–orbit coupling", "program": "The DFT code and BoltzTraP2 26.3.1"}, "notes": ["BoltzTraP2 interpolated the bands from 105 k-points that symmetry leaves distinct, and misses further points near the edges by about 1 meV.", "Each mass is that of one parabolic band with as many electrons and the same conductivity or Seebeck coefficient.", "The values without an axis are for grains of all orientations side by side.", "While one sign of carrier conducts, the coefficient depends on how the relaxation time changes with energy, and not on its length. The second set of values has scattering in proportion to the density of states, which in doped crystals missed measurements by more, nearly always falling short, and sometimes had the wrong sign.", "Doping only moves the Fermi level in the static crystal's bands, which is crude at 10²¹ per cm³. Phonon drag and polarons are left out, and whether the crystal can be so doped or so heated isn't calculated.", "The remaining notes are on the crystal's structure and ground state.", "With spin–orbit coupling a gap in r²SCAN is usually too narrow, so it needn't be nearer the real one than the gap without."], "caution": "Some of these results are doubtful; see the notes after them.", "structure": {"cell": {"a": 10.446, "c": 9.353}, "sites": [["Bi", "18f", 0.0466, 0.2374, 0.6599], ["W", "3a", 0, 0, 0], ["O", "18f", 0.0409, 0.1686, 0.8835], ["O", "18f", 0.0393, 0.1994, 0.3861]], "relaxed_in": "r²SCAN", "starting_structure": "a calculated one from the Alexandria database"}, "values": {"net_doping_per_cm3": [1e+18, 1e+19, 1e+20, 1e+21], "seebeck_coefficient_microvolt_per_K": {"300 K": [-483, -289, -126, -69], "600 K": [-611, -414, -233, -108], "900 K": [-688, -490, -298, -133]}, "seebeck_coefficient_with_scattering_by_density_of_states_microvolt_per_K": {"300 K": [-415, -223, -62, 12], "600 K": [-516, -319, -134, -24], "900 K": [-589, -391, -200, -64]}, "seebeck_coefficient_by_axis_microvolt_per_K": {"a": {"300 K": [-478, -284, -123, -103], "600 K": [-630, -435, -258, -143], "900 K": [-720, -522, -332, -162]}, "c": {"300 K": [-487, -293, -128, -33], "600 K": [-596, -398, -212, -63], "900 K": [-655, -457, -263, -89]}}, "conductivity_over_relaxation_time_1e18_per_ohm_m_s": {"300 K": [0.031, 0.3, 2.7, 16], "600 K": [0.023, 0.23, 2.1, 15], "900 K": [0.017, 0.17, 1.7, 13]}, "conductivity_over_relaxation_time_by_axis_1e18_per_ohm_m_s": {"a": {"300 K": [0.02, 0.19, 1.6, 12], "600 K": [0.015, 0.15, 1.4, 12], "900 K": [0.013, 0.13, 1.3, 12]}, "c": {"300 K": [0.053, 0.52, 4.8, 23], "600 K": [0.039, 0.38, 3.5, 19], "900 K": [0.026, 0.26, 2.4, 15]}}, "fermi_level_above_the_conduction_band_bottom_eV": {"300 K": [-0.08, -0.02, 0.07, 0.22], "600 K": [-0.23, -0.11, 0.02, 0.2], "900 K": [-0.42, -0.24, -0.05, 0.17]}, "conductivity_mass_in_electron_masses": {"300 K": [0.92, 0.93, 1.1, 1.8], "600 K": [1.2, 1.2, 1.3, 1.9], "900 K": [1.6, 1.6, 1.7, 2.2]}, "seebeck_mass_in_electron_masses": {"300 K": [0.92, 0.93, 1.0, 2.4], "600 K": [1.2, 1.3, 1.4, 2.0], "900 K": [1.5, 1.5, 1.6, 1.7]}, "highest_power_factor_over_relaxation_time_1e10_W_per_m_K2_s": {"300 K": 7.7, "600 K": 17, "900 K": 24}, "doping_at_that_power_factor_per_cm3": {"300 K": 1e+21, "600 K": 8e+20, "900 K": 7e+20}, "seebeck_coefficient_at_that_power_factor_microvolt_per_K": {"300 K": -69, "600 K": -118, "900 K": -161}, "with_a_coefficient_of_at_least_100_microvolt_per_K": {"highest_power_factor_over_relaxation_time_1e10_W_per_m_K2_s": {"300 K": 4.3}, "doping_at_that_power_factor_per_cm3": {"300 K": 2e+20}, "seebeck_coefficient_at_that_power_factor_microvolt_per_K": {"300 K": -101}}, "gap_of_these_bands_eV": 2.18}, "ground_state": {"method": "r²SCAN", "program": "dft", "energy_above_hull_meV_per_atom": 13, "magnetic_order": "none"}, "notes_on_the_results": {"notes": ["The bands have a gap of 2.18 eV, against a gap of 2.71 eV without spin–orbit coupling.", "Within 0.3 eV of their bottom, the conduction bands have minima at Γ (one valley) and at the zone-boundary point k = (0.5, 0, 0.5) (3 valleys, 0.23 eV higher). Here k is in the reciprocal axes of the conventional cell. Valleys with a barrier of under 15 meV between them count as one.", "The highest power factor is sought among the dopings of 10¹⁷ to 10²¹ per cm³ that give the coefficient the carriers' own sign, and leave the Fermi level within 0.5 eV of the gap. At 300 K it is still rising at one of those limits. At 300 K its coefficient is under 100 μV/K in size, so the carriers' own conduction of heat would leave a poor thermoelectric.", "The remaining notes are on the crystal's structure and ground state.", "Without spin–orbit coupling, a wide gap in r²SCAN of an oxide of Bi is typically within about 10% of the measured edge of absorption."], "on_the_method": {"known_error": "In our only tests with gaps over 1 eV in r²SCAN, on three oxides and TiCoSb, whose gaps reach 2.2 eV, it fell short of all 14 measured coefficients, typically by a third."}}, "run_times": {"this_property": ["r²SCAN+SOC single point with band energies, 3 runs (19 atoms, 54 k-points): from 14 s (bands at 4 k-points) to 59 s (bands at 111 k-points) on 16 vCPUs (AMD EPYC), summing to 98 s.", "BoltzTraP2, band interpolation and Boltzmann transport (19 atoms, 10 bands, 105 irreducible k-points): 4 s on 4 vCPUs (Intel Xeon).", "BoltzTraP2, band interpolation and search for valleys (19 atoms, 10 bands, 105 irreducible k-points): 2 s on 4 vCPUs (Intel Xeon).", "Together these used 27 vCPU-minutes."]}}